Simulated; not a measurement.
{"formula": "Cs2Rb3InI6", "space_group": "C2/m", "property": "electric field gradients and quadrupole couplings", "method": {"name": "r²SCAN+rVV10", "program": "dft", "known_error": "In our tests on 74 crystals, 83 quadrupole couplings of various elements lay typically 10% from the measured ones, and within 25% four times in five, though small ones can be far off."}, "notes": ["The gradients are for atoms at rest. Vzz is the tensor's principal value of largest size. A coupling is the size of eQVzz/h, for the isotope's tabulated quadrupole moment Q (Stone, IAEA, INDC(NDS)-0833, 2021). A site's number counts its element's sites in the structure's order.", "Spin–orbit coupling is left out, which can move the gradients at and beside In and I. In our tests it moved some heavy elements' by next to nothing, and Bi's in Bi₂Se₃ by over half.", "The remaining notes are on the crystal's structure and ground state.", "The gap of a halide in r²SCAN+rVV10 is typically 25 to 35% too narrow, by our tests.", "With spin–orbit coupling a gap in r²SCAN+rVV10 is usually too narrow, so it needn't be nearer the real one than the gap without."], "caution": "Some of these results are doubtful; see the notes after them.", "values": {"sites": {"Cs": {"Vzz_1e21_V_per_m2": 0.22, "asymmetry": 0.82, "isotope": "133Cs", "quadrupole_coupling_size_MHz": 0.018, "highest_NQR_line_MHz": 0.004}, "Rb1": {"Vzz_1e21_V_per_m2": 1.84, "asymmetry": 0.74, "isotope": "87Rb", "quadrupole_coupling_size_MHz": 5.93, "highest_NQR_line_MHz": 3.22}, "Rb2": {"Vzz_1e21_V_per_m2": 0.81, "asymmetry": 0.95, "isotope": "87Rb", "quadrupole_coupling_size_MHz": 2.62, "highest_NQR_line_MHz": 1.49}, "In": {"Vzz_1e21_V_per_m2": -0.59, "asymmetry": 0.22, "isotope": "115In", "quadrupole_coupling_size_MHz": 11.0, "highest_NQR_line_MHz": 1.82}, "I1": {"Vzz_1e21_V_per_m2": 6.97, "asymmetry": 0.32, "Vzz_axis": "along its bonds to In and Rb", "isotope": "127I", "quadrupole_coupling_size_MHz": 116, "highest_NQR_line_MHz": 34.1}, "I2": {"Vzz_1e21_V_per_m2": 6.87, "asymmetry": 0.2, "Vzz_axis": "along its bonds to In and Rb", "isotope": "127I", "quadrupole_coupling_size_MHz": 114, "highest_NQR_line_MHz": 34.0}}}, "structure": {"cell": {"a": 9.011, "b": 15.598, "c": 9.039, "beta": 109.47}, "sites": [["Cs", "4g", 0, 0.1652, 0], ["Rb", "2c", 0, 0, 0.5], ["Rb", "4h", 0, 0.3286, 0.5], ["In", "2b", 0, 0.5, 0], ["I", "4i", 0.2714, 0, 0.2567], ["I", "8j", 0.2422, 0.3418, 0.2539]], "relaxed_in": "r²SCAN+rVV10", "starting_structure": "a calculated one from the Alexandria database"}, "ground_state": {"method": "r²SCAN+rVV10", "program": "dft", "energy_above_hull_meV_per_atom": 36, "magnetic_order": "none"}, "notes_on_the_results": {"notes": ["By Löwdin's projections, I1's p orbital along the axis of Vzz holds 1.82 electrons, and the two across it 1.86 each on average; I2's p orbital along the axis of Vzz holds 1.82 electrons, and the two across it 1.86 each on average. These counts move charge from anions to cations, so they compare only between sites with like neighbours, and to about 0.03 electron. In our tests an imbalance of under 0.2 electron followed the gradient poorly.", "Where the asymmetry is near 1, Vzz's sign and axis say little."]}, "run_times": {"this_property": ["r²SCAN+rVV10 single point with electric field gradients (12 atoms, 4×4×4 k-mesh): 16 s on 16 vCPUs (Intel Xeon).", "r²SCAN+rVV10 single point (12 atoms, 4×4×4 k-mesh): 26 s on 16 vCPUs (Intel Xeon).", "Together these used 11 vCPU-minutes."]}}